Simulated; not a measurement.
{"formula": "CaIn2SnO6", "space_group": "R3", "property": "electronic permittivity and Born charges", "method": {"name": "HSE06 perturbation theory, with the ions held, on the structure from r²SCAN", "program": "dft", "known_error": "In our tests of HSE06 on 19 crystals without moments, the electronic permittivity was typically 2% from the measured one, and at worst 35% too low."}, "notes": ["The indices and the reflectance, at normal incidence, hold well below the gap and above the vibrations, and the polarisability is by Clausius and Mossotti's relation. A single permittivity is a mean over directions, and the single index and the reflectance follow from the mean electronic permittivity. The principal indices are listed lowest first, and the birefringence is their spread.", "Tensors have x along a and y in the plane of a and b, and a Born tensor is that of the atom at its site's listed position, with a row for each direction of the field. An element's sites are numbered in the structure's order.", "The structure's stability wasn't tested in HSE06.", "The values leave out spin–orbit coupling.", "The remaining notes are on the crystal's structure and ground state.", "The gap of an oxide of Zn, Cd, In or tetravalent Sn in r²SCAN is often half the real one."], "values": {"electronic_permittivity": 3.84, "refractive_index": 1.96, "principal_refractive_indices": [1.929, 1.974, 1.974], "birefringence": 0.044, "reflectance_below_the_gap": 0.105, "electronic_polarisability_Å3_per_formula_unit": 15.1, "electronic_permittivity_tensor": [[3.89, 0, 0], [0, 3.89, 0], [0, 0, 3.72]], "born_charges_e": [{"site": "Ca", "mean": 2.45, "tensor": [[2.49, 0.06, 0], [-0.06, 2.49, 0], [0, 0, 2.35]]}, {"site": "In1", "mean": 3.31, "tensor": [[3.51, -0.19, 0], [0.19, 3.51, 0], [0, 0, 2.9]]}, {"site": "In2", "mean": 3.45, "tensor": [[3.3, 0.02, 0], [-0.02, 3.3, 0], [0, 0, 3.76]]}, {"site": "Sn", "mean": 3.98, "tensor": [[4.08, 0.22, 0], [-0.22, 4.08, 0], [0, 0, 3.79]]}, {"site": "O1", "mean": -2.22, "tensor": [[-2.39, -0.05, 0.41], [-0.02, -2.19, -0.31], [0.5, -0.39, -2.07]]}, {"site": "O2", "mean": -2.18, "tensor": [[-2.4, 0.12, -0.02], [0.15, -1.94, 0.32], [-0.03, 0.39, -2.2]]}]}, "structure": {"cell": {"a": 5.53, "c": 14.744}, "sites": [["Ca", "3a", 0, 0, 0], ["In", "3a", 0, 0, 0.2156], ["In", "3a", 0, 0, 0.7206], ["Sn", "3a", 0, 0, 0.5128], ["O", "9b", 0.0118, 0.3579, 0.7827], ["O", "9b", 0.0635, 0.6897, 0.2755]], "relaxed_in": "r²SCAN", "starting_structure": "a calculated one from the Alexandria database"}, "ground_state": {"method": "r²SCAN", "program": "dft", "energy_above_hull_meV_per_atom": 35, "magnetic_order": "none"}, "run_times": {"this_property": ["HSE06 single point (10 atoms, 50 k-points): 17 s on 16 vCPUs (Intel Xeon).", "HSE06 DFPT permittivity and Born charges with their ground state (10 atoms, 50 k-points, further k-points of its own for the field's response): 39 s on 16 vCPUs (Intel Xeon).", "Together these used 15 vCPU-minutes."]}}